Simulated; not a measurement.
{"material": "Cmcm TiSi₂(010) on Cmcm BaPd(010)", "family": "joints between two conductors", "design": {"substrate": "BaPd", "film": "TiSi2 Cmcm", "fit": 1}, "method": "One abrupt interface between two stoichiometric slabs in vacuum, at 0 K, with the film strained to the substrate. Indices are on the axes of each space group's standard setting. Each crystal was relaxed beforehand in r²SCAN+rVV10 in VASP. The learned potential PET-MAD ranked its faces and endings, and with D3 chose the arrangement, and but for magnetic metals and some other magnets set the film's thinning and inner displacements and each slab's far face, which DFT holds as they are. r²SCAN+rVV10 in our DFT code (PAW, 480 eV, dipole correction) relaxed up to 6 Å on each side of the interface, and the same atoms of each slab alone, for up to three pairs of endings. The values are those of the pair with the highest work of separation less the cost of its two cuts, which is the potential's less what the bare slabs gain in DFT. That pair's bare film is then compared, by its shape, with a table, made once beforehand, of the substrates that this library's calculations relaxed for the same cut of its face. Here the most like of them lies clearly above the lowest in a cell that tiles this one, of those with no more paired anions. So the film is also started from that lowest slab, strained to fit, and relaxed and run in the same way as the search's. It ends 0.22 J/m² lower, so the work of separation, the film's bare levels and the contact potential are that film's.", "check_against_measurements": {"summary": "The works were compared with published values for 30 pairs. The 6 pairs of solid elements, whose values rest on estimated surface energies, were 0.27 J/m² off (root mean square), but the 24 of a metal on a carbide, nitride or boride, mostly measured as liquid drops and then raised by 28% (the median by which the solid metals' calculated surface energies exceed their liquids' measured surface tensions), were 1.3 J/m² too high on average, and their differences hardly beat predicting none (1.15 against 1.26 J/m²). The work functions of 41 faces, nearly all of elements, were 0.31 eV off, and 0.11 eV too low on average. Works between other compounds, and the distance, are unchecked. About a fifth of the library was added after this comparison: most of its magnets, ordered alloys and semimetals, every crystal of over 24 atoms, and those with Pr, Nd or a noble gas.", "properties": {"work of separation": {"bar": "missed, with an error in a change of 1.18 J/m², against a bar of 0.45 and 1.44 for predicting no change", "least_change_taken_as_resolved": "1.45 J/m²"}, "contact potential": {"bar": "missed, with an error in a change of 0.41 eV, against a bar of 0.30 and 0.82 for predicting no change", "least_change_taken_as_resolved": "0.45 eV"}}}, "warnings": ["Nothing tests how far the two crystals would react in time, or whether this interface could be grown. Other faces, endings or oxygen contents can give very different values."], "caution": "Some of these results are doubtful; see the notes after them.", "substrate": {"formula": "BaPd", "space_group": "Cmcm", "lattice_lengths_A": [4.395, 11.812, 4.611], "face": "(010)", "cells_in_the_ending": 1, "outer_planes_before_relaxing": "Ba, Pd at 0.8 Å, Pd at 2.5 Å", "on_the_relaxed_bare_face": "each element's outermost atom lies at a depth of 0.0 Å for Ba and 1.0 Å for Pd", "bare_work_function_eV": 2.16}, "film": {"formula": "TiSi2", "space_group": "Cmcm", "lattice_lengths_A": [3.522, 13.501, 3.563], "face": "(010)", "cells_in_the_ending": 1, "outer_planes_before_relaxing": "Si₂, Ti at 2.0 Å, Si at 2.6 Å", "on_the_relaxed_bare_face": "each element's outermost atom lies at a depth of 0.0 Å for Si and 2.8 Å for Ti", "note": "The lattice lengths are the unstrained crystal's, and the bare levels the strained film's.", "bare_work_function_eV": 4.94}, "fit": "8 cells of TiSi₂(010) on 5 of BaPd(010), with [101] along [201], in 101.3 Å² and 136 atoms; the film is strained by +2.5% and −1.5% in the plane and +0.0% along its normal", "values": {"work_of_separation_J_per_m2": 1.28, "shortest_distance_across_A": 2.4, "contact_potential_eV": 2.78}, "standard_errors": {}, "definitions": {"work_of_separation_J_per_m2": "The energy to part the interface into two relaxed slabs, with the film still strained.", "shortest_distance_across_A": "The shortest distance between an atom of the substrate and one of the film.", "contact_potential_eV": "The film's work function less the substrate's, on the bare faces that join."}, "search": ["the learned potential PET-MAD, with D3's dispersion, relaxed 30 placings of 3 pairs of endings, and has a work of separation of 1.46 J/m² for this one, against its own bare slabs", "BaPd ends, before relaxing and in one cell of its face, in Ba, Pd at 0.8 Å, Pd at 2.5 Å", "TiSi₂ ends, before relaxing and in one cell of its face, in Si₂, Ti at 2.0 Å, Si at 2.6 Å"], "other_endings": ["with TiSi₂ ending in Ti, Si at 0.6 Å, Si at 2.2 Å, Ti at 2.8 Å, the search's own cells rank 0.05 J/m² behind in the same DFT, and that pair was taken no further", "with TiSi₂ ending in Si, Ti at 0.6 Å, Si₂ at 2.6 Å, the search's own cells rank 0.09 J/m² behind in the same DFT, and that pair was taken no further"], "bonding": "shortest distance across 2.40 Å (Si–Pd, the film's atom first); contacts within 1.17 times their covalent radii and 0.7 Å of both atoms' shortest: Si–Pd 1.0 per nm² at 2.40 Å, Si–Ba 18.8 per nm² at 3.12–3.81 Å", "structure": {"cell_A": [[-8.789, 4.611, 0.0], [-4.395, -9.222, 0.0], [0.0, 0.0, 38.4]], "symbols": "Ba Pd Pd Ba Ba Pd Pd Ba Ba Pd Pd Ba Ba Pd Pd Ba Ba Pd Pd Ba Ba Pd Pd Ba Ba Pd Pd Ba Ba Pd Pd Ba Ba Pd Pd Ba Ba Pd Pd Ba Ti Si Si Ti Si Si Ti Si Si Ti Si Si Ti Si Si Ti Si Si Ti Si Si Ti Si Si Ti Si Si Ti Si Si Ti Si Si Ti Si Si Ti Si Si Ti Si Si Ti Si Si Ti Si Si Ti Si Si Ti Si Si Ti Si Si Ti Si Si Ti Si Si Ti Si Si Ti Si Si Ti Si Si Ti Si Si Ti Si Si Ti Si Si Ti Si Si Ti Si Si Ti Si Si Ti Si Si Ti Si Si", "substrate_atoms": 40, "positions_from_the_learned_potential_A": [[-6.59, -3.45, 7.5], [-8.79, -1.14, 8.48], [-8.79, -3.45, 9.98], [-6.59, -1.15, 10.82], [-8.82, -3.47, 13.42], [-6.6, -1.83, 14.57], [-6.59, -3.46, 16.82], [-4.29, -1.03, 16.73], [-6.59, 1.16, 7.5], [-8.79, 3.47, 8.48], [-8.79, 1.16, 9.98], [-10.99, -5.76, 10.82], [-8.85, 1.12, 13.32], [-6.63, 3.36, 14.17], [-6.6, 0.81, 15.16], [-8.91, -5.88, 16.72], [-2.2, -3.45, 7.5], [-4.4, -1.14, 8.48], [-4.39, -3.45, 9.98], [-2.2, -1.15, 10.82], [-4.37, -3.45, 13.42], [-2.18, -1.06, 14.17], [-2.16, -3.42, 15.53], [-8.8, 3.45, 16.7], [-6.59, -8.06, 7.5], [-8.79, -5.75, 8.48], [-4.39, 1.16, 9.98], [-6.59, -5.76, 10.82], [-4.4, 1.15, 13.28], [-6.6, -5.09, 14.57], [-6.6, -7.73, 15.16], [-4.34, -5.81, 16.8], [-10.99, -3.45, 7.5], [-4.4, -5.75, 8.48], [-4.39, -8.06, 9.98], [-10.99, -1.15, 10.82], [-4.34, -8.04, 13.32], [-11.0, -1.15, 14.15], [-11.04, -3.5, 15.53], [-8.85, -1.12, 16.8], [-4.92, -8.62, 30.9], [-3.82, -6.32, 30.69], [-12.06, -3.44, 28.98], [-5.47, -6.9, 28.32], [-4.92, -8.62, 26.37], [-3.82, -6.32, 26.35], [-12.06, -3.44, 24.38], [-5.47, -6.9, 23.77], [-10.38, -2.85, 22.21], [-3.8, -6.35, 21.64], [-12.06, -3.44, 19.58], [-5.49, -6.95, 19.67], [-9.32, -6.32, 30.9], [-8.22, -4.01, 30.69], [-7.67, -5.74, 28.98], [-9.86, -4.59, 28.32], [-9.32, -6.32, 26.37], [-8.22, -4.01, 26.35], [-7.67, -5.74, 24.38], [-9.86, -4.59, 23.78], [-6.01, -5.18, 22.19], [-8.19, -4.01, 21.62], [-7.64, -5.75, 19.72], [-9.87, -4.57, 19.64], [-10.42, -2.86, 30.9], [-9.32, -0.55, 30.69], [-8.77, -2.28, 28.98], [-10.96, -1.13, 28.32], [-10.41, -2.86, 26.37], [-9.32, -0.56, 26.35], [-8.76, -2.28, 24.38], [-10.96, -1.13, 23.77], [-7.13, -1.69, 22.18], [-9.33, -0.52, 21.64], [-8.75, -2.29, 19.78], [-10.97, -1.13, 19.6], [-2.72, -4.01, 30.9], [-1.63, -1.71, 30.69], [-9.86, 1.17, 28.98], [-3.27, -2.28, 28.32], [-2.72, -4.01, 26.37], [-1.62, -1.71, 26.35], [-9.86, 1.17, 24.38], [-3.28, -2.29, 23.78], [-8.22, 1.77, 22.22], [-1.65, -1.73, 21.66], [-9.87, 1.18, 19.59], [-3.26, -2.3, 19.64], [-6.02, -5.17, 30.9], [-4.92, -2.86, 30.69], [-4.37, -4.59, 28.98], [-6.57, -3.44, 28.32], [-6.02, -5.16, 26.37], [-4.92, -2.86, 26.35], [-4.37, -4.59, 24.38], [-6.57, -3.44, 23.76], [-2.75, -4.02, 22.21], [-4.95, -2.87, 21.62], [-4.4, -4.58, 19.77], [-6.57, -3.43, 19.23], [-7.12, -1.71, 30.9], [-6.02, 0.6, 30.69], [-5.47, -1.13, 28.98], [-7.67, 0.02, 28.32], [-7.12, -1.71, 26.37], [-6.02, 0.6, 26.35], [-5.47, -1.13, 24.38], [-7.67, 0.02, 23.77], [-3.85, -0.57, 22.2], [-6.02, 0.64, 21.63], [-5.5, -1.12, 19.73], [-7.64, 0.07, 19.65], [-8.22, 1.75, 30.9], [-11.52, -5.17, 30.69], [-6.57, 2.33, 28.98], [-8.76, 3.48, 28.32], [-8.22, 1.75, 26.37], [-11.51, -5.17, 26.35], [-6.57, 2.33, 24.38], [-8.77, 3.48, 23.8], [-9.29, -6.3, 22.2], [-11.49, -5.15, 21.66], [-6.57, 2.37, 19.61], [-8.76, 3.48, 19.8], [-3.82, -0.56, 30.9], [-7.12, -7.47, 30.69], [-2.17, 0.02, 28.98], [-4.37, 1.17, 28.32], [-3.82, -0.55, 26.37], [-7.12, -7.47, 26.35], [-2.17, 0.02, 24.38], [-4.37, 1.17, 23.77], [-4.92, -8.64, 22.21], [-7.12, -7.51, 21.63], [-2.18, -0.02, 19.6], [-4.37, 1.18, 19.54]], "relaxed_positions_A": [[-6.59, -3.45, 7.5], [-8.79, -1.14, 8.48], [-8.79, -3.45, 9.98], [-6.59, -1.15, 10.82], [-8.85, -3.48, 13.37], [-6.59, -1.88, 14.59], [-6.59, -3.45, 16.85], [-4.28, -1.0, 16.77], [-6.59, 1.16, 7.5], [-8.79, 3.47, 8.48], [-8.79, 1.16, 9.98], [-10.99, -5.76, 10.82], [-8.84, 1.12, 13.29], [-6.63, 3.33, 14.23], [-6.6, 0.76, 15.15], [-8.91, -5.9, 16.77], [-2.2, -3.45, 7.5], [-4.4, -1.14, 8.48], [-4.39, -3.45, 9.98], [-2.2, -1.15, 10.82], [-4.34, -3.43, 13.37], [-2.17, -1.02, 14.23], [-2.14, -3.4, 15.49], [-8.79, 3.45, 16.72], [-6.59, -8.06, 7.5], [-8.79, -5.75, 8.48], [-4.39, 1.16, 9.98], [-6.59, -5.76, 10.82], [-4.4, 1.16, 13.26], [-6.6, -5.03, 14.59], [-6.59, -7.67, 15.16], [-4.35, -5.75, 16.79], [-10.99, -3.45, 7.5], [-4.4, -5.75, 8.48], [-4.39, -8.06, 9.98], [-10.99, -1.15, 10.82], [-4.35, -8.03, 13.29], [-10.99, -1.15, 14.16], [-11.05, -3.52, 15.49], [-8.84, -1.15, 16.79], [-4.92, -8.63, 30.99], [-3.83, -6.32, 30.79], [-12.06, -3.44, 29.08], [-5.47, -6.9, 28.42], [-4.92, -8.62, 26.47], [-3.83, -6.32, 26.45], [-12.06, -3.44, 24.47], [-5.47, -6.9, 23.85], [-10.4, -2.86, 22.27], [-3.81, -6.35, 21.72], [-12.06, -3.44, 19.62], [-5.49, -6.95, 19.68], [-9.32, -6.32, 30.99], [-8.22, -4.01, 30.79], [-7.67, -5.74, 29.08], [-9.87, -4.59, 28.42], [-9.32, -6.32, 26.47], [-8.22, -4.01, 26.45], [-7.67, -5.74, 24.47], [-9.86, -4.6, 23.86], [-6.01, -5.18, 22.26], [-8.2, -4.02, 21.72], [-7.65, -5.75, 19.77], [-9.88, -4.58, 19.68], [-10.42, -2.86, 30.99], [-9.32, -0.56, 30.79], [-8.77, -2.29, 29.08], [-10.97, -1.13, 28.42], [-10.42, -2.86, 26.47], [-9.32, -0.56, 26.45], [-8.77, -2.29, 24.47], [-10.97, -1.13, 23.86], [-7.13, -1.69, 22.26], [-9.33, -0.53, 21.72], [-8.75, -2.31, 19.81], [-10.97, -1.13, 19.61], [-2.73, -4.01, 30.99], [-1.63, -1.71, 30.79], [-9.87, 1.17, 29.08], [-3.27, -2.29, 28.42], [-2.73, -4.01, 26.47], [-1.63, -1.71, 26.45], [-9.87, 1.17, 24.47], [-3.28, -2.28, 23.86], [-8.22, 1.77, 22.25], [-1.65, -1.73, 21.75], [-9.87, 1.18, 19.62], [-3.26, -2.29, 19.68], [-6.02, -5.17, 30.99], [-4.93, -2.86, 30.79], [-4.37, -4.59, 29.08], [-6.57, -3.44, 28.42], [-6.02, -5.17, 26.47], [-4.92, -2.86, 26.45], [-4.37, -4.59, 24.47], [-6.57, -3.44, 23.85], [-2.74, -4.02, 22.27], [-4.94, -2.86, 21.72], [-4.39, -4.57, 19.81], [-6.57, -3.44, 19.25], [-7.12, -1.71, 30.99], [-6.02, 0.6, 30.79], [-5.47, -1.13, 29.08], [-7.67, 0.02, 28.42], [-7.12, -1.71, 26.47], [-6.02, 0.6, 26.45], [-5.47, -1.13, 24.47], [-7.67, 0.03, 23.85], [-3.84, -0.56, 22.24], [-6.03, 0.62, 21.72], [-5.49, -1.12, 19.77], [-7.65, 0.07, 19.67], [-8.22, 1.75, 30.99], [-11.52, -5.17, 30.79], [-6.57, 2.33, 29.08], [-8.77, 3.48, 28.42], [-8.22, 1.75, 26.47], [-11.52, -5.17, 26.45], [-6.57, 2.33, 24.47], [-8.77, 3.48, 23.86], [-9.3, -6.31, 22.24], [-11.49, -5.15, 21.75], [-6.57, 2.36, 19.62], [-8.77, 3.48, 19.84], [-3.83, -0.56, 30.99], [-7.12, -7.47, 30.79], [-2.18, 0.02, 29.08], [-4.37, 1.17, 28.42], [-3.83, -0.56, 26.47], [-7.12, -7.47, 26.45], [-2.18, 0.02, 24.47], [-4.37, 1.17, 23.84], [-4.92, -8.64, 22.25], [-7.11, -7.5, 21.72], [-2.18, -0.01, 19.61], [-4.37, 1.17, 19.6]], "largest_force_eV_per_A": 0.033}, "notes_on_the_results": {"warnings": ["Alone, the slab of TiSi₂ has rearranged, moving an atom of Si by 2.1 Å. Its bare levels are that slab's, and the work is measured against it.", "The joined cell is the search's own, and wasn't started again from the lower bare film, so it may not be the lowest. A lower one would have a higher work, and could have another line-up and dipole.", "The comparison with measurements had each search's own bare slabs and joined cell, so it doesn't test a work that is found this way."]}, "run_times": ["structure search with the learned potential PET-MAD and D3 (136 atoms): 211 s on 16 vCPUs (Intel Xeon).", "r²SCAN+rVV10 relaxation of a slab in our DFT code, 6 runs (96 to 136 atoms): 63 to 255 s each on 16 vCPUs (AMD EPYC, Intel Xeon).", "r²SCAN+rVV10 single point of a slab in our DFT code, 6 runs (96 to 136 atoms): 89 to 631 s each on 16 vCPUs (AMD EPYC, Intel Xeon).", "r²SCAN+rVV10 relaxation of a slab in our DFT code (40 atoms): 74 s on 16 vCPUs (Intel Xeon).", "r²SCAN+rVV10 single point of a slab in our DFT code (40 atoms): 125 s on 16 vCPUs (AMD EPYC).", "r²SCAN+rVV10 relaxation of the film that starts from the table's slab in our DFT code (96 atoms): 77 s on 16 vCPUs (Intel Xeon).", "r²SCAN+rVV10 single point of the film that starts from the table's slab in our DFT code (96 atoms): 87 s on 16 vCPUs (Intel Xeon)."]}